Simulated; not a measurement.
{"formula": "Ni2Si", "space_group": "Pnma", "property": "dilute substitutional solute", "of": {"solute": "Ta"}, "method": {"name": "r²SCAN supercell, relaxed in a fixed cell and corrected for its strain", "program": "dft", "known_error": "In pure non-magnetic metals, plain r²SCAN missed 22 measured heats of solution by 0.13 eV on average and up to 0.5, 32 changes of volume by 0.6 Å³ and up to 3.8, with transition metals' the worst, and 18 bindings with a vacancy by 0.07 eV and up to 0.2, and all three heats at saturation were 0.3 to 0.7 eV too high; no compound was checked."}, "notes": ["One atom of Ta took the place of one of Si or Ni in a supercell of 72 atoms that repeats every 9.3 Å, and the atoms were relaxed in the fixed cell. Each of three unlike sites was calculated.", "No site between the atoms was calculated. Each relaxation kept its starting symmetry, so a lower form with less would have been missed. Zero-point motion and the entropy of vibrations are left out.", "An element's sites are numbered in the order in which the structure lists them."], "values": {"replaces": "Si", "heat_of_solution_from_its_element_eV": 0.35, "chemical_potential_of_the_replaced_atom_for_that_heat_from_its_element_eV": -1.27, "heat_of_solution_at_saturation_eV": 1.48, "change_of_volume_Å3_per_solute_atom": 7.4}, "structure": {"cell": {"a": 4.935, "b": 3.698, "c": 7.006}, "sites": [["Ni", "4c", 0.042, 0.25, 0.2058], ["Ni", "4c", 0.1707, 0.25, 0.56], ["Si", "4c", 0.2102, 0.25, 0.8857]], "relaxed_in": "r²SCAN", "starting_structure": "a measured one from the Crystallography Open Database"}, "ground_state": {"method": "r²SCAN", "program": "dft", "energy_above_hull_meV_per_atom": 0, "magnetic_order": "none"}, "notes_on_the_results": {"notes": ["Its heat of solution on Si is 0.35 eV, counted from bcc Ta (space group Im-3m). That is for the growth of the host that favours the solute most, with a chemical potential, counted from the element at 0 K, of −1.27 eV for Si, in equilibrium with solid Ni₃Si from the Materials Project. It would be 0.45 eV on Ni1 and 1.09 eV on Ni2, in the growth that favours each. At saturation the heat on Si is 1.48 eV, with chemical potentials, counted from the elements at 0 K, of −1.12 eV for Ta and −1.27 eV for Si, in equilibrium with solid Ta₆Ni₁₆Si₇ from the Materials Project and solid Ni₃Si from the Materials Project. The higher that is, the less dissolves.", "Relaxing moves the nearest atoms: 10 Ni by up to 0.20 Å outwards. By the cell's stress and the host's bulk modulus, each atom of Ta would swell the crystal by 7.4 Å³, or 69% of a mean atom's volume. For the fixed cell's strain, 0.03 eV has been taken off its energy there. For so large a misfit, larger cells changed the heats by up to 0.2 eV in our tests. The Ta has next to no moment."]}, "run_times": {"this_property": ["Choice of a supercell: 2 s on 16 vCPUs (Intel Xeon).", "r²SCAN single point, 9 runs: from 42 s (12 atoms, 1,152 k-points) to 7.3 min (72 atoms, 192 k-points) on 16 vCPUs, summing to 29 min.", "r²SCAN relaxation in a fixed cell, 6 runs (72 atoms, 24 k-points): from 1.7 min (5 steps) to 2.4 min (6 steps) on 16 vCPUs (AMD EPYC), summing to 12 min.", "Together these used 11 vCPU-hours.", "Its runs, timed or not, include those on the perfect crystal, but not any shared ones behind its elements' energies and its competing phases."]}}